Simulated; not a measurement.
{"formula": "TiO2", "space_group": "I4_1/amd", "property": "relaxed structure and ground state", "method": {"name": "HSEsol", "program": "dft", "in_general": "The crystal is relaxed with density functional theory in a plane-wave PAW code, using HSEsol, a hybrid of PBEsol with a quarter of exact exchange at short range, with spin. DFT starts from a learned potential's guess (PET-MAD or PET-OMat) where that lies near the starting structure, and from the starting structure too where the guess goes far. A few collinear magnetic orders are tried wherever a moment survives, and the relaxation keeps the starting symmetry unless such an order lowers it. All this is at 0 K, for perfectly ordered crystals, without zero-point energy, spin–orbit coupling, a Hubbard U or long-range dispersion forces. Here r²SCAN relaxes each crystal first and searches its magnetic orders. HSEsol then relaxes it again on a coarser k-mesh, and its energy is corrected to the usual mesh by the change that r²SCAN shows between the two. In HSE06, where we tested it, that leaves an error of about 2 meV per atom in an insulator, and up to 20 in a metal. Where both functionals give a crystal no moments and a gap of over 0.15 eV, and r²SCAN shows that the coarser mesh displaces its structure, that is corrected in the same way.", "caveats": ["HSEsol keeps HSE06's screening length, which HSE06's authors chose partly by its agreement with 13 solids' measured band gaps, and this crystal may have been among them."]}, "values": {"volume_Å3_per_atom": 11.07, "density_g_per_cm3": 3.99, "formation_energy_eV_per_atom": -3.3, "band_gap_eV": 3.68, "least_direct_gap_eV": 4.02, "magnetic_order": "none"}, "structure": {"origin_choice": 2, "cell": {"a": 3.74, "c": 9.498}, "sites": [["Ti", "4a", 0, 0.75, 0.125], ["O", "8e", 0, 0.25, 0.0818]], "relaxed_in": "HSEsol", "starting_structure": "a measured one from the Crystallography Open Database", "before_relaxation": {"space_group": "I4_1/amd", "origin_choice": 2, "cell": {"a": 3.785, "c": 9.52}, "sites": [["Ti", "4a", 0, 0.75, 0.125], ["O", "8e", 0, 0.25, 0.0852]]}}, "measured": ["Measured at 298 K: a = 3.785 Å and c = 9.520 Å (Rezaee et al., CrystEngComm, 2011; COD 7206075). The relaxed volume is 2.6% smaller. In the measured cell, the relaxed fractional coordinates put every atom within 0.04 Å of its measured place."], "notes_on_the_results": {"notes": ["Relaxed TiO₂: space group I4_1/amd, 6 atoms in the primitive cell, 11.07 Å³ per atom, 3.99 g/cm³", "Neighbours: Ti has 6 O (4 at 1.91 and 2 at 1.96 Å). O has 3 Ti (2 at 1.91 and 1 at 1.96 Å). The shortest Ti–Ti distance is 3.02 Å.", "Formation energy: −3.300 eV per atom, from ω-Ti (space group P6/mmm, ferrimagnetic in the lowest state that our search found in HSEsol, unlike the real metal; HSEsol puts this form 27 meV per atom lower than hcp Ti) and O₂ molecules.", "Magnetism: no moments.", "r²SCAN had relaxed the crystal to 11.40 Å³ per atom.", "Band gap (HSEsol): 3.68 eV, indirect, from a point near k = (0.44, 0.44, 0) to Γ. The least direct gap is 4.02 eV, at a point near k = (0, 0, 0.56). On this structure r²SCAN's gap is 2.62 eV, and its least direct gap is 2.95 eV. Here k is in the reciprocal axes of the conventional cell."]}, "run_times": {"this_calculation": ["r²SCAN single point, 4 runs (6 atoms): from 3 s (75 k-points) to 6 s (576 k-points) on 4 vCPUs, summing to 17 s.", "r²SCAN relaxation (6 atoms, 147 k-points, 7 steps): 5 s on 4 vCPUs (Intel Xeon).", "HSEsol relaxation (6 atoms, 75 k-points, 5 steps): 93 s on 16 vCPUs (AMD EPYC).", "r²SCAN single point with band energies, 2 runs (6 atoms, 147 k-points): 3 s (bands at 16 k-points) and 4 s (bands at 100 k-points) on 4 vCPUs (AMD EPYC).", "HSEsol single point with band energies (6 atoms, 147 k-points, bands at 3 k-points): 15 s on 16 vCPUs (Intel Xeon).", "Together these used 31 vCPU-minutes."]}}